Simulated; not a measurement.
{"formula": "GeTe", "space_group": "R3m", "property": "effective masses", "method": {"name": "r²SCAN+rVV10 without spin–orbit coupling or phonons, as the bare bands' conductivity masses, averaged over each edge's carriers at 300 K", "program": "The DFT code and BoltzTraP2 26.3.1", "known_error": "In our tests against HSE06 with spin–orbit coupling, r²SCAN's mean masses were 8% off for the electrons of 12 semiconductors and 13% off for the holes of nine, which were mostly too light."}, "notes": ["A carrier's mass is the harmonic mean over directions.", "The distance to the next band is the least at one k-point, among the states within 0.1 eV of the edge.", "Spin–orbit coupling on its heavy atoms can change the masses markedly.", "Coordinates of k are in the reciprocal axes of the conventional cell.", "The remaining notes are on the crystal's structure and ground state.", "A real form can lie above another if it is made at high pressure or temperature. DFT can also misrank two forms, as r²SCAN puts rutile above anatase, and hcp Co above bcc.", "Without spin–orbit coupling, a narrow gap in r²SCAN+rVV10 of a compound of Sb, Te, Hg or Tl can be too wide as well as too narrow."], "caution": "The crystal's structure or ground state is in some doubt; see the notes after the results.", "structure": {"cell": {"a": 4.172, "c": 10.811}, "sites": [["Ge", "3a", 0, 0, 0], ["Te", "3a", 0, 0, 0.4677]], "relaxed_in": "r²SCAN+rVV10", "starting_structure": "a calculated one from the Materials Project"}, "values": {"electron_mass_mₑ": 0.17, "electron_masses_by_direction_mₑ": {"in the ab plane": 0.32, "along c": 0.089}, "electron_density_of_states_mass_mₑ": 0.61, "effective_density_of_conduction_states_at_300_K_per_cm3": 1.2e+19, "conduction_bottom_at": "zone-boundary point k = (0.5, 0, 0.5)", "distance_to_the_next_conduction_band_eV": 0.23, "hole_mass_mₑ": 0.17, "hole_masses_by_direction_mₑ": {"in the ab plane": 0.15, "along c": 0.21}, "hole_density_of_states_mass_mₑ": 0.86, "effective_density_of_valence_states_at_300_K_per_cm3": 2e+19, "valence_top_at": "near k = (0.17, 0, 0.76)", "distance_to_the_next_valence_band_eV": 1.48}, "measured": ["Measured: hole mass 0.3 m_e (2e+20 carriers per cm³, density-of-states)."], "ground_state": {"method": "r²SCAN+rVV10", "program": "dft", "energy_above_hull_meV_per_atom": 24, "magnetic_order": "none"}, "notes_on_the_results": {"notes": ["The remaining notes are on the crystal's structure and ground state.", "The crystal lies 24 meV per atom above another structure of this formula, one from Alexandria in space group R-3m, whose strongest bonds, judged by their lengths, form layers."]}, "run_times": {"this_property": ["r²SCAN+rVV10 single point with band energies, 5 runs (2 atoms, 432 k-points): from 5 s (bands at 111 k-points) to 10 s (bands at 320 k-points) on 4 vCPUs (AMD EPYC), summing to 41 s.", "BoltzTraP2, band interpolation and Boltzmann transport (2 atoms, 3 bands, 621 irreducible k-points): 11 s on 4 vCPUs (AMD EPYC).", "Together these used 3.5 vCPU-minutes."]}}